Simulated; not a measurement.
{"formula": "ScNi4Bi", "space_group": "F-43m", "property": "band gap", "method": {"name": "HSE06, without phonons or spin–orbit coupling", "program": "dft", "known_error": "In our tests HSE06 closed several narrow gaps, of up to 0.3 eV, and an optical one of 0.75 eV. A zero can also be false where the real crystal has a lower symmetry."}, "notes": ["The run keeps the crystal's symmetry, so it could miss a gap that needs orbitals or charges to order."], "caution": "Some of these results are doubtful; see the notes after them.", "structure": {"cell": {"a": 6.95}, "sites": [["Sc", "4a", 0, 0, 0], ["Ni", "16e", 0.6259, 0.6259, 0.6259], ["Bi", "4c", 0.25, 0.25, 0.25]], "relaxed_in": "r²SCAN", "starting_structure": "a calculated one from the Alexandria database"}, "values": {"band_gap_eV": 0.0, "sizes_of_the_largest_moments_within_atomic_spheres_μB": {"Ni": 0.64, "Sc": 0.17}}, "ground_state": {"method": "r²SCAN", "program": "dft", "energy_above_hull_meV_per_atom": 144, "band_gap_eV": 0.0, "band_gap_with_spin_orbit_eV": 0.0, "magnetic_order": "ferromagnetic", "kind_of_order_is_decided_in_this_method": false}, "notes_on_the_results": {"notes": ["It isn't counted as a half-metal in HSE06: the majority spin has a gap of 0.25 eV, but the Fermi level lies at or beyond its lower edge.", "HSE06's run for the gap ends with other moments than the ground state's: the net moment per formula unit goes from 1.01 to 1.93 μB.", "The remaining notes are on the crystal's structure and ground state.", "The magnetic order is undecided, since the lowest states are too close to rank with confidence. DFT often gives a metal weak moments that the real one lacks, so this one's may not be real."]}, "run_times": {"this_property": ["HSE06 single point with band energies (6 atoms, 6×6×6 k-mesh, bands at 7 k-points, spin-polarised): 40 s on 16 vCPUs (AMD EPYC).", "HSE06 single point (6 atoms, 6×6×6 k-mesh, spin-polarised): 29 s on 16 vCPUs (AMD EPYC).", "Together these used 18 vCPU-minutes."]}}